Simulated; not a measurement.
{"formula": "FeNi12Pt3", "space_group": "P4/mmm", "property": "relaxed structure and formation energy", "method": {"name": "r²SCAN", "program": "dft", "known_error": "On magnetic metals in our tests, it missed measured formation enthalpies by 0.08 eV per atom and volumes by 2% on average. Its competing phases and elements may have used any of our builds. Put on one zero, their energies agreed within 0.13 meV per atom in nine of ten, but about one magnetic run in fifty ended in another state."}, "notes": ["A learned potential took the relaxation's first steps, and DFT finished it. No distortion of lower symmetry was looked for, except any that an order of spins or orbitals brings, so the crystal may be unstable against one.", "The values with spin–orbit coupling rest on a further run, with no atom moved and the spins started along c. All the others leave it out.", "The hull is built from a list of measured and predicted phases of these elements, in the same method. Most of those were relaxed by a learned potential and then loosely by DFT, which in a few left the potential's cell as it was.", "In our tests the cohesive energies of 22 transition metals missed by 0.4 eV per atom on average, and a compound carries its elements' errors in proportion.", "The states at the Fermi level are averaged over about 0.1 eV.", "A label such as Ni1 counts that element's sites, in the structure's order.", "The formation energy is relative to ferromagnetic bcc Fe, ferromagnetic fcc Ni and fcc Pt.", "Our list of phases has no other structure of this formula, so none was compared.", "r²SCAN puts the magnetic metals Cr, Fe and Co too low in energy beside many of their compounds, so one that has been made can seem unstable, most of all where that element is among its competing phases. In our tests, the formation energies of CoSb, Co₂P, Zr₂Co, HfCo₂, FeGe, FeSi and Cr₃Si lay about 0.1 to 0.2 eV per atom above measured ones, but those of Pt's alloys with Cr or Fe (CrPt₃, FePt, FePt₃ and Fe₃Pt) lay about as far below.", "r²SCAN can give a metal moments that are too large, or that the real one lacks, and can choose the wrong order."], "values": {"formation_energy_eV_per_atom": -0.094, "energy_above_hull_meV_per_atom": 12, "cohesive_energy_eV_per_atom": 4.94, "band_gap_eV": 0.0, "states_at_fermi_level_per_eV_per_atom": 1.11, "unenhanced_sommerfeld_coefficient_mJ_per_K2_per_mol_of_atoms": 2.62, "density_g_per_cm3": 12.0, "volume_Å3_per_atom": 11.63, "magnetic_order": "ferromagnetic", "kind_of_order_is_decided_in_this_method": true, "net_moment_μB_per_formula_unit": 13.61, "formation_energy_with_spin_orbit_eV_per_atom": -0.092, "band_gap_with_spin_orbit_eV": 0.0, "states_at_fermi_level_with_spin_orbit_per_eV_per_atom": 1.1, "dimensions_of_bonding": 3, "is_polar": false, "nearest_neighbours_Å": {"Fe–Ni": 2.47, "Ni–Ni": 2.47, "Ni–Pt": 2.55}, "neighbours": {"Fe": "12 Ni (8 at 2.47 and 4 at 2.55 Å) [cuboctahedron]", "Ni1": "8 Ni at 2.47 Å and 4 Fe at 2.55 Å [cuboctahedron]", "Ni2, Ni3 and Ni5": "4 Pt at 2.55 to 2.57 Å and 8 Ni at 2.55 to 2.57 Å [cuboctahedron]", "Ni4": "2 Fe at 2.47 Å, 8 Ni (2 at 2.47, 4 at 2.55 and 2 at 2.56 Å) and 2 Pt at 2.58 Å [cuboctahedron]", "Pt1 and Pt2": "12 Ni at 2.55 to 2.58 Å [cuboctahedron]"}, "shortest_distances_of_other_pairs_Å": {"Fe–Pt": 3.54, "Fe–Fe": 3.6, "Pt–Pt": 3.6}, "lowest_mixture_of_other_formulas": [{"formula": "Ni3Pt", "space_group": "Pm-3m", "share_of_atoms": 0.5, "formation_energy_eV_per_atom": -0.09, "structure_is_from": "the Materials Project"}, {"formula": "FeNi2Pt", "space_group": "P4/mmm", "share_of_atoms": 0.25, "formation_energy_eV_per_atom": -0.242, "structure_is_from": "Alexandria"}, {"formula": "Ni", "share_of_atoms": 0.25}], "energy_above_that_mixture_meV_per_atom": 12}, "structure": {"cell": {"a": 3.603, "c": 14.338}, "sites": [["Fe", "1a", 0, 0, 0], ["Ni", "1c", 0.5, 0.5, 0], ["Ni", "1d", 0.5, 0.5, 0.5], ["Ni", "2h", 0.5, 0.5, 0.2448], ["Ni", "4i", 0, 0.5, 0.1178], ["Ni", "4i", 0, 0.5, 0.3727], ["Pt", "1b", 0, 0, 0.5], ["Pt", "2g", 0, 0, 0.2468]], "relaxed_in": "r²SCAN", "before_relaxation": {"source": "a calculated one from the Alexandria database", "space_group": "P4/mmm", "cell": {"a": 3.625, "c": 14.512}, "sites": [["Fe", "1a", 0, 0, 0], ["Ni", "1c", 0.5, 0.5, 0], ["Ni", "1d", 0.5, 0.5, 0.5], ["Ni", "2h", 0.5, 0.5, 0.2446], ["Ni", "4i", 0, 0.5, 0.1171], ["Ni", "4i", 0, 0.5, 0.3733], ["Pt", "1b", 0, 0, 0.5], ["Pt", "2g", 0, 0, 0.2464]]}}, "run_times": {"relaxation_and_ground_state": ["The learned potential PET-OMat, first guess at the structure, which DFT may not use (16 atoms): 8 s on 4 vCPUs (Intel Xeon).", "r²SCAN single point, 4 runs (16 atoms): from 29 s (256 k-points, light settings) to 97 s (256 k-points, spin-polarised, light settings) on 4 vCPUs (Intel Xeon), summing to 3.4 min.", "r²SCAN single point, 9 runs (spin-polarised): from 23 s (16 atoms, 484 k-points, light settings) to 3.6 min (64 atoms, 121 k-points, light settings) on 16 vCPUs (Intel Xeon), summing to 12 min.", "r²SCAN relaxation, 2 runs (spin-polarised): 29 s (16 atoms, 200 k-points, 4 steps) and 55 s (32 atoms, 100 k-points, 5 steps) on 16 vCPUs (Intel Xeon).", "r²SCAN single point with band energies (16 atoms, 1,176 k-points, bands at 141 k-points, spin-polarised): 47 s on 16 vCPUs (AMD EPYC).", "r²SCAN single point with density of states (16 atoms, 98 k-points, 784-point k-mesh for the density of states, spin-polarised): 31 s on 16 vCPUs (Intel Xeon).", "r²SCAN+SOC single point with density of states (16 atoms, 98 k-points, 784-point k-mesh for the density of states): 1.8 min on 16 vCPUs (Intel Xeon).", "Together these used 4.5 vCPU-hours."]}}